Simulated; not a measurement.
{"formula": "RbSmP4O12", "space_group": "C2/c", "property": "dielectric response", "method": {"name": "r²SCAN perturbation theory, at 0 K", "program": "our DFT code", "known_error": "In our tests against measurements, in r²SCAN, electronic permittivities of main-group and closed-shell compounds were typically 4% too high (65 crystals), and static ones under 20 were 4% off (85, mostly measured at room temperature); in oxides with 4f in the core, three electronic ones were within 7% and four static ones under 30 were 1 to 22% off."}, "notes": ["The indices and the reflectance, at normal incidence, hold well below the gap and above the vibrations, and the polarisability is by Clausius and Mossotti's relation. A single permittivity is a mean over directions, and the single index and the reflectance follow from the mean electronic permittivity. The principal indices are listed lowest first, and the birefringence is their spread.", "Tensors have x along a and y in the plane of a and b, and a Born tensor is that of the atom at its site's listed position, with a row for each direction of the field. An element's sites are numbered in the structure's order.", "The listed frequencies are harmonic, at Γ and transverse, with each degenerate set given once. Stability away from Γ wasn't calculated.", "The remaining notes are on the crystal's structure and ground state.", "Sm is calculated as trivalent, with its 4f electrons held in the core, so their moment and levels are left out. Its PAW file is pslibrary's, regenerated with an added f projector that was set by agreement with VASP.", "Sm's empty 4f level may really lie below the conduction band, and narrow the gap.", "The gap in r²SCAN is usually too narrow, unless a real 4f level lies inside it."], "structure": {"cell": {"a": 7.867, "b": 12.746, "c": 10.599, "beta": 111.23}, "sites": [["Rb", "4e", 0, 0.1869, 0.25], ["Sm", "4e", 0, 0.8784, 0.25], ["P", "8f", 0.0391, 0.3337, 0.9909], ["P", "8f", 0.2181, 0.4766, 0.4407], ["O", "8f", 0.0608, 0.2517, 0.6087], ["O", "8f", 0.0668, 0.4322, 0.908], ["O", "8f", 0.1009, 0.3741, 0.4405], ["O", "8f", 0.1454, 0.0072, 0.4203], ["O", "8f", 0.2081, 0.3045, 0.1057], ["O", "8f", 0.2236, 0.0337, 0.6767]], "relaxed_in": "r²SCAN", "starting_structure": "a measured one from the Crystallography Open Database"}, "values": {"static_permittivity": 6.96, "electronic_permittivity": 2.59, "ionic_permittivity": 4.36, "refractive_index": 1.61, "principal_refractive_indices": [1.609, 1.61, 1.612], "birefringence": 0.003, "reflectance_below_the_gap": 0.055, "electronic_polarisability_Å3_per_formula_unit": 20.5, "static_permittivity_tensor": [[8.63, 0, 0.55], [0, 6.27, 0], [0.55, 0, 5.96]], "electronic_permittivity_tensor": [[2.6, 0, 0], [0, 2.59, 0], [0, 0, 2.59]], "born_charges_e": [{"site": "Rb", "mean": 1.28, "tensor": [[1.23, 0, 0.02], [0, 1.38, 0], [0, 0, 1.23]]}, {"site": "Sm", "mean": 4.18, "tensor": [[4.16, 0, 0.39], [0, 3.89, 0], [-0.12, 0, 4.49]]}, {"site": "P1", "mean": 3.61, "tensor": [[3.64, -0.07, -0.25], [-0.24, 3.93, 0.28], [0.37, 0.21, 3.26]]}, {"site": "P2", "mean": 3.61, "tensor": [[3.89, 0.32, -0.14], [-0.21, 3.55, 0.34], [-0.25, 0.19, 3.41]]}, {"site": "O1", "mean": -1.65, "tensor": [[-1.23, -0.08, -0.01], [-0.03, -2.01, 0.93], [-0.08, 0.79, -1.72]]}, {"site": "O2", "mean": -1.69, "tensor": [[-1.59, -0.93, 0.13], [-0.97, -2.39, 0.33], [0.06, 0.3, -1.09]]}, {"site": "O3", "mean": -1.82, "tensor": [[-2.43, -1.13, 0.49], [-1.06, -1.98, 0.18], [0.32, 0.13, -1.06]]}, {"site": "O4", "mean": -1.62, "tensor": [[-1.31, -0.2, -0.55], [-0.09, -1.37, -0.45], [-0.34, -0.42, -2.16]]}, {"site": "O5", "mean": -1.58, "tensor": [[-1.73, 0, -0.62], [0.11, -1.24, 0.09], [-0.68, -0.04, -1.79]]}, {"site": "O6", "mean": -1.59, "tensor": [[-1.95, 0.28, 0.74], [0.33, -1.12, -0.27], [0.68, -0.24, -1.71]]}], "infrared_active_frequencies_cm-1": [39, 81, 83, 98, 108, 140, 154, 157, 162, 169, 176, 177, 186, 223, 232, 253, 261, 300, 301, 310, 314, 336, 346, 384, 389, 471, 474, 476, 479, 496, 500, 529, 532, 574, 575, 689, 696, 722, 744, 991, 995, 1004, 1010, 1113, 1114, 1121, 1126, 1233, 1249, 1263, 1353], "permittivity_that_each_adds": [0.88, 0.13, 0.04, 0.12, 0.1, 0.17, 0.21, 0.08, 0.39, 0.25, 0.41, 0.19, 0.01, 0.09, 0.02, 0.0, 0.0, 0.01, 0.01, 0.02, 0.01, 0.06, 0.0, 0.01, 0.03, 0.01, 0.01, 0.16, 0.04, 0.0, 0.17, 0.03, 0.03, 0.0, 0.05, 0.02, 0.04, 0.03, 0.0, 0.17, 0.0, 0.0, 0.16, 0.0, 0.0, 0.02, 0.01, 0.07, 0.01, 0.08, 0.0], "other_optical_frequencies_cm-1": [40, 69, 73, 79, 85, 110, 118, 122, 127, 139, 141, 148, 167, 181, 181, 193, 220, 235, 240, 248, 318, 323, 333, 339, 356, 365, 399, 399, 457, 459, 460, 462, 493, 494, 540, 541, 577, 581, 673, 676, 791, 808, 910, 910, 1054, 1060, 1076, 1080, 1158, 1182, 1227, 1238, 1248, 1269], "highest_polar_longitudinal_frequency_cm-1": 1353}, "ground_state": {"method": "r²SCAN", "program": "our DFT code", "energy_above_hull_meV_per_atom": 0, "magnetic_order_without_4f_moments": "none"}, "notes_on_the_results": {"notes": ["Of the 4.36 that the ions add to the mean permittivity, 0.88 comes from the vibration at 39 cm⁻¹ (kinetic energy 74% Rb and 14% O), 0.41 from that at 176 cm⁻¹ (47% Sm, 40% O and 13% P) and 0.39 from that at 162 cm⁻¹ (50% O and 40% Sm). The polar vibrations' mean frequency, weighted by what each adds and taken over inverse squares, is 79 cm⁻¹.", "The lowest optical vibration's kinetic energy is 74% Rb and 14% O, and the highest one's 55% O and 45% P.", "The structure's symmetry forbids piezoelectricity."]}, "run_times": {"this_property": ["Our DFT code, r²SCAN DFPT Γ-point phonons, permittivity and Born charges with their ground state (36 atoms, 3×3×3 k-mesh): 30 min on 16 vCPUs (Intel Xeon)."]}}